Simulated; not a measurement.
{"formula": "Sc5CuAl4", "space_group": "P4/mmm", "property": "orbital make-up of the electronic states", "method": {"name": "r²SCAN, with Löwdin's projections of the states", "program": "our DFT code", "known_error": "In our tests on 61 crystals, our DFT code and VASP agreed within 0.05 eV on a centre and 1 point on a share nine times in ten, but another choice of orbitals often changes a share by 10 to 60% of itself, and typically moves a centre by 0.1 eV, or by 0.3 for an early metal's d and 0.7 for a metal's p."}, "notes": ["Our DFT code projects the states on free atoms' orbitals, made orthogonal by Löwdin's method, and our own script averages over energy, so counts and shares are approximate.", "A shell's centre is the mean energy of the middle 80% of its filled states, over all its element's atoms, and its marks are the means around their 10% and 90% points. Its count includes its share of the bonds, so a formally empty shell has one too.", "Energies are from the Fermi level, and states are counted down to −12 eV, or −17 for Sc 3d and Al 3p. A shell may have gaps between its marks, so its centre is a mean and needn't be a level. Weight in a distant band can pull a mark far out, and the centre too.", "Densities of states are of both spins, and are converged to about 5%, except beside narrow peaks and in dips. Those at the Fermi level are averaged over about 0.1 eV, so beside a steep edge they take in its tail.", "The rest of the states lies in shells that aren't named, such as most elements' outer s, or in no orbital, as between the atoms. Most metals' empty p shells aren't projected on, so their neighbours' counts and shares take in part of that weight.", "The d shell of Sc is wide enough to take in part of the neighbours' states, so its weight in the filled states and at the Fermi level can be too high."], "caution": "The crystal's structure or ground state is in some doubt; see the notes after the results.", "values": {"filled_shells": {"Sc 3d": {"electrons_per_atom": 1.9, "centre_eV": -1.77, "lower_mark_eV": -4.5, "upper_mark_eV": -0.3}, "Cu 3d": {"electrons_per_atom": 9.7, "centre_eV": -3.35, "lower_mark_eV": -3.8, "upper_mark_eV": -2.7}, "Al 3p": {"electrons_per_atom": 2.5, "centre_eV": -2.52, "lower_mark_eV": -5.7, "upper_mark_eV": -0.8}}, "states_at_the_fermi_level_per_eV_per_atom": 0.53, "mean_states_per_eV_per_atom_in_ranges_from_the_fermi_level": {"−1.5 to 0 eV": 0.56, "−0.3 to 0 eV": 0.51, "0 to 0.3 eV": 0.51, "0 to 1.5 eV": 0.87}, "shares_at_the_fermi_level_percent": {"Sc 3d": 73, "Al 3p": 14, "Cu 3d": 3, "the rest": 10}, "states_at_the_fermi_level_per_eV_per_atom_of_its_element": {"Sc 3d": 0.77, "Cu 3d": 0.13, "Al 3p": 0.18}}, "structure": {"cell": {"a": 3.171, "c": 18.794}, "sites": [["Sc", "1a", 0, 0, 0], ["Sc", "2g", 0, 0, 0.2063], ["Sc", "2g", 0, 0, 0.4124], ["Cu", "1d", 0.5, 0.5, 0.5], ["Al", "2h", 0.5, 0.5, 0.1035], ["Al", "2h", 0.5, 0.5, 0.3103]], "relaxed_in": "r²SCAN", "starting_structure": "a calculated one from the Alexandria database"}, "ground_state": {"method": "r²SCAN", "program": "our DFT code", "energy_above_hull_meV_per_atom": 24, "magnetic_order": "ferrimagnetic", "kind_of_order_is_decided_in_this_method": false}, "notes_on_the_results": {"notes": ["Within 1.5 eV of the Fermi level the density of states, per eV and atom and averaged over about 0.1 eV, is highest (1.08) at +0.55 eV. Within 1.5 eV of the Fermi level it is lowest (0.49) at +0.15 eV.", "The remaining notes are on the crystal's structure and ground state.", "The magnetic order is undecided, since the lowest states are too close to rank with confidence. DFT often gives a metal weak moments that the real one lacks, so this one's may not be real."]}, "run_times": {"this_property": ["Our DFT code, r²SCAN single point with density of states (10 atoms, 363 k-points, 1,764-point k-mesh for the density of states, spin-polarised): 31 s on 16 vCPUs (AMD EPYC)."]}}